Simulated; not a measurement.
{"subject": "A step of wet etching: the Si–O bond of SiF₃–OSiH₃, attacked in water by HF with H₃PO₄, with 3 further water molecules", "context": "The cluster is a free molecule that stands for one site of SiO₂, with no lattice to hold it. The etchant is met in hot phosphoric acid with a fluoride. Clusters and etchants are crossed systematically, so this needn't be a workable etch, and one step's rate isn't a film's etch rate.", "cluster_smiles": "F[Si:1](F)(F)[O:2][SiH3]", "etchant_smiles": "[FH:3].OP(O)(O)=O", "numbered_atoms": "1 is the centre, 2 leaves it, and 3 or an atom like it attacks. Protons on N, O, S and halogens are free to move, so the names are of the starting forms.", "total_charge": 0, "method": {"search": "A learned potential (OrbMol-v2), with a correction for the solvent that we fitted to DFT, searched at random for the complexes, intermediates and saddles, with protons passing directly or by way of the other molecules. It kept only paths on which the named etchant breaks the named bond, though a water may bind the centre too, and which leave the cluster's other bonds whole. So an attack by another of the molecules, on another bond or on a capping group may be faster. Most of that search ran on a quicker network that we taught to copy the potential, which then refined the lowest. All structures are closed shells, so no path by way of radicals, or of the solid's own electrons and holes, was searched.", "structures_and_vibrations": "B3LYP-D4 in PySCF, in a C-PCM continuum of water with SMD's radii (but at least 2 Å for metals), then converged the lowest candidates, followed each saddle downhill to both its ends by relaxations in short steps, and gave the vibrations, by differences of its forces. Its basis is def2-SVP on H to F, and def2-TZVP on heavier atoms without the main groups' f functions, with diffuse functions on N, chalcogens and halogens. Every structure, vibration and energy here is from DFT or beyond. ", "energies": "Final energies are single points by PySCF, in the def2-TZVPD basis with density fitting, in SMD's continuum of water at 25 °C, with SMD18's radii for Br and I and at least 2 Å for each metal. Elements past Kr have def2's scalar-relativistic core potentials, and there is no other relativity, no spin–orbit coupling and no counterpoise correction. The second continuum is C-PCM, with 1.2 times the van der Waals radii (1.32 Å for H, and at least 2.4 Å for metals) and no surface tensions. The values in a vacuum are on the same structures. There most ions with two or more negative charges don't bind their last electrons, which only the basis holds in. CCSD(T) is a composite estimate of its basis limit in a vacuum, with ωB97M-V's solvation energy added: Hartree–Fock in quadruple zeta, MP2's correlation extrapolated from triple and quadruple zeta (both by PySCF), and Psi4's DLPNO-CCSD(T) less its local MP2 in triple zeta, with its normal cut-offs, but for a tight one on pairs and looser ones on triples. The bases are jun-cc-pV(n+d)Z for H, B to F and Al to Cl, cc-pwCVnZ for the d block, and aug-cc-pwCVnZ less its highest diffuse shell for the heavier p block, with core potentials from Cu on. The d block's outer cores and the heavier p block's d shells are correlated, and other cores are frozen. On 14 small reactions of ours, the local approximation was 0.014 eV (0.6% of their mean size) from canonical CCSD(T) on average, and at most 0.04 eV (3%), and bound every complex a little too weakly.", "charges_and_bond_orders": "Charges, Wiberg's bond orders (both in intrinsic atomic orbitals) and frontier levels are ωB97M-V's in SMD. Atoms are numbered by their lines in that point's own structure, and angles are in degrees.", "free_energies": "A free energy adds to each method's energy the zero-point and thermal terms of a rigid rotor and harmonic oscillator, with Grimme's free-rotor entropy for soft modes, at 1 mol/L. Each state is the lowest arrangement that was found for it, with no symmetry number or entropy of conformers, so values are for one bond. Changes of conformer and of hydrogen bonds, the moves of protons away from an intermediate's centre or within the reactants' and products' complexes, and a metal's uptake of water are all taken to be fast.", "barriers_and_rates": "The barrier is the largest rise in free energy along the path, from the separate reactants, their complex, or any intermediate that is reached before that rise's top. B3LYP-D4, with estimated thermal terms, judges which minima off the path are so reached. But where such a minimum seemed deep enough to raise the barrier, and its way in lay within about 30 kJ/mol of that top, ωB97M-V at 25 °C settles it for all methods. Every method's barrier is along the path that is lowest by ωB97M-V, which needn't be its own lowest. Rates are Eyring's, with no tunnelling or recrossing. The continuum is that of pure water at 25 °C at every temperature, which is a rough stand-in for a hot or concentrated bath, and its own entropy is counted in the energy. Bringing molecules together costs a gas's entropy here, so a barrier from the separate reactants probably grows too fast with temperature, by roughly 15 kJ/mol in 100 K, and these rates give no reliable activation energy."}, "known_errors": "These calculations missed their check against measurements, in every method. On 31 measured rates of molecules in water, ωB97M-V's barriers are 13 kJ/mol (17%) off on average, which is over a hundredfold in rate. It orders 49 of 53 clearly different pairs of molecules' rates rightly, but its differences are about as far off as the measured ones are large. Against 19 etch rates of Si, Ge and their compounds, each taken as one site's barrier, it's 27 kJ/mol (30%) off, and orders only 16 of 21 clear pairs rightly, so it doesn't predict selectivities. Its 22 activation energies are 30 kJ/mol (51%) too low on average. No molecule tested an oxidation, fluoride's attack on Si, or any bond of Si or Ge but Si–O, and nothing tested HfO₂, ZrO₂, a low-k film or any III–V compound but AlN. For Si–O bonds, ωB97M-V's barriers are 13 kJ/mol (19%) too high on average for four methylsiloxanes with H₃O⁺ and OH⁻, but 30 (30%) too low against six etch rates of silica. In our own tests, three new searches in place of the one, with an earlier and less thorough way of following them up, moved 102 barriers by 4 kJ/mol (6%) on average, 13 of them by over 10, and by at most 26. Converging and vibrating the structures again in a triple-zeta basis on every atom moved 21 smaller cases' barriers by 1.2 kJ/mol (1.4%) on average, and by at most 4. The forces leave out the grid's response. Adding it, on a finer grid, moved 34 structures' free energies by 0.3 kJ/mol on average (0.4% of a typical barrier), and by at most 3.", "separate_reactants": {"about": "The zero of every level is the cluster alone at 1 mol/L, and the etchant together with its waters at 1 mol/L, each in the continuum. That leaves out the coming together of HF and H₃PO₄ from a dilute bath, whose free energy is +3 kJ/mol by ωB97M-V at 1 mol/L, from three waters round each.", "cluster": {"centre": "Si2", "centre's_charge": 2.16, "centre's_neighbours": [{"atoms": "Si2–O5", "group": "O(Si), which leaves", "length_ang": 1.569, "bond_order": 0.81, "charge": -1.02, "hydrogen_bonds_accepted": 0}, {"atoms": "Si2–F1", "group": "F", "length_ang": 1.585, "bond_order": 0.66, "charge": -0.57, "hydrogen_bonds_accepted": 0, "angle_from_the_leaving_atom": 112}, {"atoms": "Si2–F3", "group": "F", "length_ang": 1.586, "bond_order": 0.66, "charge": -0.57, "hydrogen_bonds_accepted": 0, "angle_from_the_leaving_atom": 112}, {"atoms": "Si2–F4", "group": "F", "length_ang": 1.586, "bond_order": 0.66, "charge": -0.57, "hydrogen_bonds_accepted": 0, "angle_from_the_leaving_atom": 112}], "highest_filled_eV": -11.712, "lowest_empty_eV": 0.612}, "etchant_with_its_waters": {"molecules": "H₃PO₄ + HF + 3 H₂O", "highest_filled_eV": -11.449}}, "mechanism": "associative: the centre takes a new group, and the bond breaks afterwards", "lowest_path_found": [{"point": "the reactants' complex", "molecules": "Si₂H₃OF₃ + H₂PO₄⁻ + HF + H₃O⁺ + 2 H₂O", "free_energy_at_25_C_kJ_per_mol": {"PBE0-D3(BJ)": 37.5, "r²SCAN-D4": 31.3, "LC-ωPBE-D3(BJ)": 37.3, "ωB97M-V in C-PCM": 48.9}, "energy_without_thermal_terms_by_ωB97M-V_kJ_per_mol": -23.8, "centre": "Si2", "centre's_charge": 2.1, "centre's_neighbours": [{"atoms": "Si2–O5", "group": "O(Si), which leaves", "length_ang": 1.585, "bond_order": 0.79, "charge": -1.01, "hydrogen_bonds_accepted": 0}, {"atoms": "Si2–F1", "group": "F", "length_ang": 1.587, "bond_order": 0.65, "charge": -0.57, "hydrogen_bonds_accepted": 0, "angle_from_the_leaving_atom": 116}, {"atoms": "Si2–F3", "group": "F", "length_ang": 1.587, "bond_order": 0.65, "charge": -0.57, "hydrogen_bonds_accepted": 0, "angle_from_the_leaving_atom": 117}, {"atoms": "Si2–F4", "group": "F", "length_ang": 1.602, "bond_order": 0.63, "charge": -0.58, "hydrogen_bonds_accepted": 0, "angle_from_the_leaving_atom": 106}]}, {"point": "saddle 1", "what": "Between the two ends of its descents, Si2–F7 forms and H22 moves from F7 to O11.", "unstable_mode_per_cm": "107i", "that_mode_mostly_changes": ["F7–H22", "O11–H22", "Si2–F7"], "free_energy_at_25_C_kJ_per_mol": {"ωB97M-V": 37.3, "PBE0-D3(BJ)": 37.5, "r²SCAN-D4": 25.8, "LC-ωPBE-D3(BJ)": 38.0, "ωB97M-V in C-PCM": 50.6}, "energy_without_thermal_terms_by_ωB97M-V_kJ_per_mol": -11.2, "centre": "Si2", "centre's_charge": 2.11, "centre's_neighbours": [{"atoms": "Si2–O5", "group": "O(Si), which leaves", "length_ang": 1.58, "bond_order": 0.8, "charge": -1.01, "hydrogen_bonds_accepted": 0}, {"atoms": "Si2–F1", "group": "F", "length_ang": 1.583, "bond_order": 0.66, "charge": -0.56, "hydrogen_bonds_accepted": 0, "angle_from_the_leaving_atom": 115}, {"atoms": "Si2–F3", "group": "F", "length_ang": 1.589, "bond_order": 0.65, "charge": -0.56, "hydrogen_bonds_accepted": 0, "angle_from_the_leaving_atom": 114}, {"atoms": "Si2–F4", "group": "F", "length_ang": 1.594, "bond_order": 0.65, "charge": -0.57, "hydrogen_bonds_accepted": 0, "angle_from_the_leaving_atom": 108}, {"atoms": "Si2–F7", "group": "F", "length_ang": 2.749, "bond_order": 0.06, "charge": -0.59, "hydrogen_bonds_accepted": 2, "angle_from_the_leaving_atom": 76}], "other_changing_bonds": [{"atoms": "F7–H22", "length_ang": 1.166, "bond_order": 0.37}, {"atoms": "O11–H22", "length_ang": 1.178, "bond_order": 0.45}]}, {"point": "intermediate 1", "what": "an adduct", "molecules": "Si₂H₃OF₄⁻ + H₄PO₄⁺ + 3 H₂O", "free_energy_at_25_C_kJ_per_mol": {"ωB97M-V": -2.8, "PBE0-D3(BJ)": -0.6, "r²SCAN-D4": -8.8, "LC-ωPBE-D3(BJ)": -3.9, "ωB97M-V in C-PCM": 7.5}, "energy_without_thermal_terms_by_ωB97M-V_kJ_per_mol": -62.6, "centre": "Si2", "centre's_charge": 2.05, "centre's_neighbours": [{"atoms": "Si2–O5", "group": "O(Si), which leaves", "length_ang": 1.668, "bond_order": 0.66, "charge": -0.99, "hydrogen_bonds_accepted": 1}, {"atoms": "Si2–F1", "group": "F", "length_ang": 1.643, "bond_order": 0.58, "charge": -0.58, "hydrogen_bonds_accepted": 1, "angle_from_the_leaving_atom": 119}, {"atoms": "Si2–F3", "group": "F", "length_ang": 1.626, "bond_order": 0.62, "charge": -0.59, "hydrogen_bonds_accepted": 0, "angle_from_the_leaving_atom": 122}, {"atoms": "Si2–F4", "group": "F", "length_ang": 1.697, "bond_order": 0.51, "charge": -0.61, "hydrogen_bonds_accepted": 1, "angle_from_the_leaving_atom": 90}, {"atoms": "Si2–F7", "group": "F", "length_ang": 1.684, "bond_order": 0.53, "charge": -0.62, "hydrogen_bonds_accepted": 0, "angle_from_the_leaving_atom": 92}]}, {"point": "saddle 2", "what": "Between the two ends of its descents, Si2–O15 forms.", "unstable_mode_per_cm": "56i", "that_mode_mostly_changes": ["Si2–O15"], "free_energy_at_25_C_kJ_per_mol": {"ωB97M-V": 31.4, "PBE0-D3(BJ)": 40.2, "r²SCAN-D4": 28.4, "LC-ωPBE-D3(BJ)": 35.7, "ωB97M-V in C-PCM": 46.5}, "energy_without_thermal_terms_by_ωB97M-V_kJ_per_mol": -43.2, "centre": "Si2", "centre's_charge": 2.03, "centre's_neighbours": [{"atoms": "Si2–O5", "group": "O(Si), which leaves", "length_ang": 1.698, "bond_order": 0.61, "charge": -0.98, "hydrogen_bonds_accepted": 1}, {"atoms": "Si2–F1", "group": "F", "length_ang": 1.681, "bond_order": 0.53, "charge": -0.62, "hydrogen_bonds_accepted": 0, "angle_from_the_leaving_atom": 90}, {"atoms": "Si2–F3", "group": "F", "length_ang": 1.646, "bond_order": 0.59, "charge": -0.6, "hydrogen_bonds_accepted": 0, "angle_from_the_leaving_atom": 148}, {"atoms": "Si2–F4", "group": "F", "length_ang": 1.628, "bond_order": 0.59, "charge": -0.6, "hydrogen_bonds_accepted": 0, "angle_from_the_leaving_atom": 107}, {"atoms": "Si2–F7", "group": "F", "length_ang": 1.69, "bond_order": 0.52, "charge": -0.6, "hydrogen_bonds_accepted": 1, "angle_from_the_leaving_atom": 88}, {"atoms": "Si2–O15", "group": "OH₂", "length_ang": 2.828, "bond_order": 0.07, "charge": -0.69, "hydrogen_bonds_accepted": 1, "angle_from_the_leaving_atom": 75}]}, {"point": "intermediate 2", "what": "an adduct", "molecules": "Si₂H₅O₂F₄⁻ + H₃PO₄ + H₃O⁺ + H₂O", "free_energy_at_25_C_kJ_per_mol": {"ωB97M-V": 13.4, "PBE0-D3(BJ)": 23.1, "r²SCAN-D4": 8.7, "LC-ωPBE-D3(BJ)": 14.4, "ωB97M-V in C-PCM": 30.0}, "energy_without_thermal_terms_by_ωB97M-V_kJ_per_mol": -62.4, "centre": "Si2", "centre's_charge": 1.98, "centre's_neighbours": [{"atoms": "Si2–O5", "group": "O(Si), which leaves", "length_ang": 1.753, "bond_order": 0.53, "charge": -0.98, "hydrogen_bonds_accepted": 1}, {"atoms": "Si2–F1", "group": "F", "length_ang": 1.718, "bond_order": 0.48, "charge": -0.58, "hydrogen_bonds_accepted": 1, "angle_from_the_leaving_atom": 93}, {"atoms": "Si2–F3", "group": "F", "length_ang": 1.683, "bond_order": 0.52, "charge": -0.62, "hydrogen_bonds_accepted": 0, "angle_from_the_leaving_atom": 90}, {"atoms": "Si2–F4", "group": "F", "length_ang": 1.676, "bond_order": 0.54, "charge": -0.63, "hydrogen_bonds_accepted": 0, "angle_from_the_leaving_atom": 175}, {"atoms": "Si2–F7", "group": "F", "length_ang": 1.708, "bond_order": 0.48, "charge": -0.61, "hydrogen_bonds_accepted": 1, "angle_from_the_leaving_atom": 89}, {"atoms": "Si2–O15", "group": "OH₂", "length_ang": 1.88, "bond_order": 0.41, "charge": -0.69, "hydrogen_bonds_accepted": 0, "angle_from_the_leaving_atom": 88}]}, {"point": "saddle 3", "what": "Between the two ends of its descents, H20 moves from O13 to O8 and H21 moves from O10 to O5.", "unstable_mode_per_cm": "584i", "that_mode_mostly_changes": ["O5–H21", "O10–H21"], "free_energy_at_25_C_kJ_per_mol": {"ωB97M-V": 8.1, "PBE0-D3(BJ)": 14.7, "r²SCAN-D4": -1.2, "LC-ωPBE-D3(BJ)": 6.9, "ωB97M-V in C-PCM": 24.1}, "energy_without_thermal_terms_by_ωB97M-V_kJ_per_mol": -58.7, "note": "By ωB97M-V, with the thermal terms, it lies under a neighbouring minimum, and so is no barrier from that side.", "centre": "Si2", "centre's_charge": 1.98, "centre's_neighbours": [{"atoms": "Si2–O5", "group": "O(Si), which leaves", "length_ang": 1.791, "bond_order": 0.48, "charge": -0.91, "hydrogen_bonds_accepted": 1}, {"atoms": "Si2–F1", "group": "F", "length_ang": 1.708, "bond_order": 0.49, "charge": -0.58, "hydrogen_bonds_accepted": 1, "angle_from_the_leaving_atom": 92}, {"atoms": "Si2–F3", "group": "F", "length_ang": 1.678, "bond_order": 0.52, "charge": -0.62, "hydrogen_bonds_accepted": 0, "angle_from_the_leaving_atom": 88}, {"atoms": "Si2–F4", "group": "F", "length_ang": 1.668, "bond_order": 0.55, "charge": -0.63, "hydrogen_bonds_accepted": 0, "angle_from_the_leaving_atom": 175}, {"atoms": "Si2–F7", "group": "F", "length_ang": 1.697, "bond_order": 0.5, "charge": -0.61, "hydrogen_bonds_accepted": 1, "angle_from_the_leaving_atom": 89}, {"atoms": "Si2–O15", "group": "OH₂", "length_ang": 1.872, "bond_order": 0.42, "charge": -0.69, "hydrogen_bonds_accepted": 0, "angle_from_the_leaving_atom": 87}], "other_changing_bonds": [{"atoms": "O5–H21", "length_ang": 1.216, "bond_order": 0.39}, {"atoms": "O8–H20", "length_ang": 1.352, "bond_order": 0.29}, {"atoms": "O10–H21", "length_ang": 1.192, "bond_order": 0.43}, {"atoms": "O13–H20", "length_ang": 1.093, "bond_order": 0.53}]}, {"point": "intermediate 3", "what": "an adduct", "molecules": "Si₂H₆O₂F₄ + H₃PO₄ + 2 H₂O", "free_energy_at_25_C_kJ_per_mol": {"ωB97M-V": 1.1, "PBE0-D3(BJ)": 12.1, "r²SCAN-D4": -0.6, "LC-ωPBE-D3(BJ)": 3.4, "ωB97M-V in C-PCM": 9.4}, "energy_without_thermal_terms_by_ωB97M-V_kJ_per_mol": -75.1, "centre": "Si2", "centre's_charge": 2.0, "centre's_neighbours": [{"atoms": "Si2–O5", "group": "OH(Si), which leaves", "length_ang": 1.879, "bond_order": 0.4, "charge": -0.83, "hydrogen_bonds_accepted": 0}, {"atoms": "Si2–F1", "group": "F", "length_ang": 1.682, "bond_order": 0.53, "charge": -0.6, "hydrogen_bonds_accepted": 1, "angle_from_the_leaving_atom": 89}, {"atoms": "Si2–F3", "group": "F", "length_ang": 1.67, "bond_order": 0.52, "charge": -0.62, "hydrogen_bonds_accepted": 0, "angle_from_the_leaving_atom": 85}, {"atoms": "Si2–F4", "group": "F", "length_ang": 1.656, "bond_order": 0.56, "charge": -0.62, "hydrogen_bonds_accepted": 0, "angle_from_the_leaving_atom": 178}, {"atoms": "Si2–F7", "group": "F", "length_ang": 1.683, "bond_order": 0.5, "charge": -0.6, "hydrogen_bonds_accepted": 1, "angle_from_the_leaving_atom": 88}, {"atoms": "Si2–O15", "group": "OH₂", "length_ang": 1.857, "bond_order": 0.43, "charge": -0.7, "hydrogen_bonds_accepted": 0, "angle_from_the_leaving_atom": 87}]}, {"point": "saddle 4", "what": "Between the two ends of its descents, Si2–O5 breaks and H27 moves from O15 to O14.", "unstable_mode_per_cm": "57i", "that_mode_mostly_changes": ["Si2–O5"], "free_energy_at_25_C_kJ_per_mol": {"ωB97M-V": 30.1, "PBE0-D3(BJ)": 35.4, "r²SCAN-D4": 22.7, "LC-ωPBE-D3(BJ)": 33.1, "ωB97M-V in C-PCM": 44.8}, "energy_without_thermal_terms_by_ωB97M-V_kJ_per_mol": -39.6, "centre": "Si2", "centre's_charge": 2.04, "centre's_neighbours": [{"atoms": "Si2–O5", "group": "OH(Si), which leaves", "length_ang": 2.744, "bond_order": 0.08, "charge": -0.86, "hydrogen_bonds_accepted": 1}, {"atoms": "Si2–F1", "group": "F", "length_ang": 1.646, "bond_order": 0.58, "charge": -0.6, "hydrogen_bonds_accepted": 0, "angle_from_the_leaving_atom": 74}, {"atoms": "Si2–F3", "group": "F", "length_ang": 1.669, "bond_order": 0.55, "charge": -0.62, "hydrogen_bonds_accepted": 0, "angle_from_the_leaving_atom": 80}, {"atoms": "Si2–F4", "group": "F", "length_ang": 1.626, "bond_order": 0.59, "charge": -0.6, "hydrogen_bonds_accepted": 0, "angle_from_the_leaving_atom": 176}, {"atoms": "Si2–F7", "group": "F", "length_ang": 1.697, "bond_order": 0.5, "charge": -0.59, "hydrogen_bonds_accepted": 1, "angle_from_the_leaving_atom": 86}, {"atoms": "Si2–O15", "group": "OH", "length_ang": 1.709, "bond_order": 0.62, "charge": -0.83, "hydrogen_bonds_accepted": 1, "angle_from_the_leaving_atom": 78}], "other_changing_bonds": [{"atoms": "O14–H27", "length_ang": 1.065, "bond_order": 0.58}, {"atoms": "O15–H27", "length_ang": 1.418, "bond_order": 0.24}]}, {"point": "the products' complex", "molecules": "SiHOF₄⁻ + H₃PO₄ + SiH₄O + H₃O⁺ + H₂O", "free_energy_at_25_C_kJ_per_mol": {"ωB97M-V": 19.4, "PBE0-D3(BJ)": 17.3, "r²SCAN-D4": 10.5, "LC-ωPBE-D3(BJ)": 19.2, "ωB97M-V in C-PCM": 35.1}, "energy_without_thermal_terms_by_ωB97M-V_kJ_per_mol": -48.7, "centre": "Si2", "centre's_charge": 2.06, "centre's_neighbours": [{"atoms": "Si2–O5", "group": "OH(Si), which leaves", "length_ang": 4.578, "bond_order": 0, "charge": -0.89, "hydrogen_bonds_accepted": 1}, {"atoms": "Si2–F1", "group": "F", "length_ang": 1.639, "bond_order": 0.58, "charge": -0.58, "hydrogen_bonds_accepted": 1}, {"atoms": "Si2–F3", "group": "F", "length_ang": 1.675, "bond_order": 0.54, "charge": -0.64, "hydrogen_bonds_accepted": 0}, {"atoms": "Si2–F4", "group": "F", "length_ang": 1.624, "bond_order": 0.61, "charge": -0.59, "hydrogen_bonds_accepted": 0}, {"atoms": "Si2–F7", "group": "F", "length_ang": 1.708, "bond_order": 0.49, "charge": -0.6, "hydrogen_bonds_accepted": 1}, {"atoms": "Si2–O15", "group": "OH", "length_ang": 1.671, "bond_order": 0.67, "charge": -0.84, "hydrogen_bonds_accepted": 1}]}], "barrier": {"at_25_C_kJ_per_mol": {"ωB97M-V": 37.3, "PBE0-D3(BJ)": 40.8, "r²SCAN-D4": 37.1, "LC-ωPBE-D3(BJ)": 39.7, "ωB97M-V in C-PCM": 50.6}, "range_over_the_methods_kJ_per_mol": 13.5, "that_range_as_percent_of_ωB97M-V's_barrier": 36, "by_ωB97M-V_it_runs": "from the separate reactants to saddle 1", "its_parts_by_ωB97M-V_kJ_per_mol": {"energy_in_a_vacuum": -33.5, "the_continuum": 22.3, "zero_point_energy": -4.2, "thermal_enthalpy": 1.4, "minus_T_times_entropy": 51.3}, "the_same_rise_by_the_structures'_B3LYP-D4_kJ_per_mol": 33.7}, "rates": [{"celsius": 25, "barrier_by_ωB97M-V_kJ_per_mol": 37.3, "log10_of_the_rate_per_second_with_1_mol_per_L_of_etchant_with_its_parts_together": {"ωB97M-V": 6.3, "PBE0-D3(BJ)": 5.6, "r²SCAN-D4": 6.3, "LC-ωPBE-D3(BJ)": 5.8, "ωB97M-V in C-PCM": 3.9}}, {"celsius": 80, "barrier_by_ωB97M-V_kJ_per_mol": 47.5, "log10_of_the_rate_per_second_with_1_mol_per_L_of_etchant_with_its_parts_together": {"ωB97M-V": 5.8, "PBE0-D3(BJ)": 5.2, "r²SCAN-D4": 6.7, "LC-ωPBE-D3(BJ)": 5.7, "ωB97M-V in C-PCM": 3.9}}, {"celsius": 160, "barrier_by_ωB97M-V_kJ_per_mol": 62.3, "log10_of_the_rate_per_second_with_1_mol_per_L_of_etchant_with_its_parts_together": {"ωB97M-V": 5.4, "PBE0-D3(BJ)": 4.7, "r²SCAN-D4": 6.1, "LC-ωPBE-D3(BJ)": 5.2, "ωB97M-V in C-PCM": 3.8}}], "other_minima": [{"point": "intermediate 4", "what": "an adduct", "molecules": "Si₂H₇PO₅F₄ + 3 H₂O", "free_energy_at_25_C_kJ_per_mol": {"ωB97M-V": -5.3, "PBE0-D3(BJ)": 5.5, "r²SCAN-D4": -6.5, "LC-ωPBE-D3(BJ)": -3.9, "ωB97M-V in C-PCM": 2.9}, "energy_without_thermal_terms_by_ωB97M-V_kJ_per_mol": -78.0, "centre": "Si2", "centre's_charge": 1.98, "centre's_neighbours": [{"atoms": "Si2–O5", "group": "OH(Si), which leaves", "length_ang": 1.856, "bond_order": 0.42, "charge": -0.84, "hydrogen_bonds_accepted": 0}, {"atoms": "Si2–F1", "group": "F", "length_ang": 1.669, "bond_order": 0.54, "charge": -0.63, "hydrogen_bonds_accepted": 0, "angle_from_the_leaving_atom": 90}, {"atoms": "Si2–F3", "group": "F", "length_ang": 1.674, "bond_order": 0.52, "charge": -0.62, "hydrogen_bonds_accepted": 0, "angle_from_the_leaving_atom": 87}, {"atoms": "Si2–F4", "group": "F", "length_ang": 1.687, "bond_order": 0.52, "charge": -0.6, "hydrogen_bonds_accepted": 1, "angle_from_the_leaving_atom": 177}, {"atoms": "Si2–F7", "group": "F", "length_ang": 1.699, "bond_order": 0.5, "charge": -0.61, "hydrogen_bonds_accepted": 1, "angle_from_the_leaving_atom": 88}, {"atoms": "Si2–O11", "group": "O(P)", "length_ang": 1.822, "bond_order": 0.46, "charge": -0.96, "hydrogen_bonds_accepted": 0, "angle_from_the_leaving_atom": 87}]}, {"point": "intermediate 5", "what": "an adduct", "molecules": "Si₂H₅PO₅F₄²⁻ + 2 H₃O⁺ + H₂O", "free_energy_at_25_C_kJ_per_mol": {"ωB97M-V": 13.8, "PBE0-D3(BJ)": 23.4, "r²SCAN-D4": 6.0, "LC-ωPBE-D3(BJ)": 15.1, "ωB97M-V in C-PCM": 36.3}, "energy_without_thermal_terms_by_ωB97M-V_kJ_per_mol": -61.2, "centre": "Si2", "centre's_charge": 1.95, "centre's_neighbours": [{"atoms": "Si2–O5", "group": "O(Si), which leaves", "length_ang": 1.772, "bond_order": 0.51, "charge": -0.96, "hydrogen_bonds_accepted": 1}, {"atoms": "Si2–F1", "group": "F", "length_ang": 1.702, "bond_order": 0.5, "charge": -0.61, "hydrogen_bonds_accepted": 1, "angle_from_the_leaving_atom": 91}, {"atoms": "Si2–F3", "group": "F", "length_ang": 1.674, "bond_order": 0.54, "charge": -0.63, "hydrogen_bonds_accepted": 0, "angle_from_the_leaving_atom": 92}, {"atoms": "Si2–F4", "group": "F", "length_ang": 1.717, "bond_order": 0.49, "charge": -0.61, "hydrogen_bonds_accepted": 1, "angle_from_the_leaving_atom": 177}, {"atoms": "Si2–F7", "group": "F", "length_ang": 1.741, "bond_order": 0.45, "charge": -0.59, "hydrogen_bonds_accepted": 1, "angle_from_the_leaving_atom": 90}, {"atoms": "Si2–O12", "group": "O(P)", "length_ang": 1.799, "bond_order": 0.48, "charge": -0.98, "hydrogen_bonds_accepted": 0, "angle_from_the_leaving_atom": 87}]}, {"point": "intermediate 6", "what": "an adduct", "molecules": "Si₂H₆PO₅F₃ + HF + 3 H₂O", "free_energy_at_25_C_kJ_per_mol": {"ωB97M-V": 17.5, "PBE0-D3(BJ)": 18.4, "r²SCAN-D4": 15.6, "LC-ωPBE-D3(BJ)": 14.5, "ωB97M-V in C-PCM": 30.3}, "energy_without_thermal_terms_by_ωB97M-V_kJ_per_mol": -45.7, "centre": "Si2", "centre's_charge": 2.02, "centre's_neighbours": [{"atoms": "Si2–O5", "group": "O(Si), which leaves", "length_ang": 1.635, "bond_order": 0.71, "charge": -1.03, "hydrogen_bonds_accepted": 0}, {"atoms": "Si2–F1", "group": "F", "length_ang": 1.669, "bond_order": 0.55, "charge": -0.63, "hydrogen_bonds_accepted": 0, "angle_from_the_leaving_atom": 94}, {"atoms": "Si2–F3", "group": "F", "length_ang": 1.629, "bond_order": 0.61, "charge": -0.59, "hydrogen_bonds_accepted": 0, "angle_from_the_leaving_atom": 122}, {"atoms": "Si2–F4", "group": "F", "length_ang": 1.643, "bond_order": 0.57, "charge": -0.57, "hydrogen_bonds_accepted": 1, "angle_from_the_leaving_atom": 119}, {"atoms": "Si2–O12", "group": "O(P)", "length_ang": 1.82, "bond_order": 0.46, "charge": -0.96, "hydrogen_bonds_accepted": 0, "angle_from_the_leaving_atom": 90}]}], "ways_into_side_wells": [{"from": "intermediate 1", "to": "intermediate 5", "point": "saddle 5", "what": "Between the two ends of its descents, Si2–O12 forms.", "unstable_mode_per_cm": "42i", "that_mode_mostly_changes": ["Si2–O12"], "free_energy_at_25_C_kJ_per_mol": {"ωB97M-V": 26.2, "PBE0-D3(BJ)": 35.4, "r²SCAN-D4": 24.1, "LC-ωPBE-D3(BJ)": 30.5, "ωB97M-V in C-PCM": 44.5}, "energy_without_thermal_terms_by_ωB97M-V_kJ_per_mol": -48.0, "centre": "Si2", "centre's_charge": 2.01, "centre's_neighbours": [{"atoms": "Si2–O5", "group": "O(Si), which leaves", "length_ang": 1.718, "bond_order": 0.59, "charge": -1.0, "hydrogen_bonds_accepted": 1}, {"atoms": "Si2–F1", "group": "F", "length_ang": 1.657, "bond_order": 0.57, "charge": -0.61, "hydrogen_bonds_accepted": 0, "angle_from_the_leaving_atom": 159}, {"atoms": "Si2–F3", "group": "F", "length_ang": 1.635, "bond_order": 0.58, "charge": -0.61, "hydrogen_bonds_accepted": 0, "angle_from_the_leaving_atom": 101}, {"atoms": "Si2–F4", "group": "F", "length_ang": 1.662, "bond_order": 0.55, "charge": -0.62, "hydrogen_bonds_accepted": 0, "angle_from_the_leaving_atom": 89}, {"atoms": "Si2–F7", "group": "F", "length_ang": 1.7, "bond_order": 0.5, "charge": -0.59, "hydrogen_bonds_accepted": 1, "angle_from_the_leaving_atom": 88}, {"atoms": "Si2–O12", "group": "O(P)", "length_ang": 2.522, "bond_order": 0.13, "charge": -0.97, "hydrogen_bonds_accepted": 1, "angle_from_the_leaving_atom": 81}]}, {"from": "intermediate 5", "to": "intermediate 4", "point": "saddle 6", "what": "Between the two ends of its descents, H23 moves from O13 to O5.", "unstable_mode_per_cm": "310i", "that_mode_mostly_changes": ["O5–H23"], "free_energy_at_25_C_kJ_per_mol": {"ωB97M-V": 26.4, "PBE0-D3(BJ)": 40.1, "r²SCAN-D4": 25.7, "LC-ωPBE-D3(BJ)": 29.6, "ωB97M-V in C-PCM": 52.0}, "energy_without_thermal_terms_by_ωB97M-V_kJ_per_mol": -49.2, "centre": "Si2", "centre's_charge": 1.95, "centre's_neighbours": [{"atoms": "Si2–O5", "group": "O(Si), which leaves", "length_ang": 1.716, "bond_order": 0.58, "charge": -1.04, "hydrogen_bonds_accepted": 1}, {"atoms": "Si2–F1", "group": "F", "length_ang": 1.678, "bond_order": 0.53, "charge": -0.64, "hydrogen_bonds_accepted": 0, "angle_from_the_leaving_atom": 94}, {"atoms": "Si2–F3", "group": "F", "length_ang": 1.681, "bond_order": 0.52, "charge": -0.63, "hydrogen_bonds_accepted": 0, "angle_from_the_leaving_atom": 94}, {"atoms": "Si2–F4", "group": "F", "length_ang": 1.717, "bond_order": 0.49, "charge": -0.61, "hydrogen_bonds_accepted": 1, "angle_from_the_leaving_atom": 173}, {"atoms": "Si2–F7", "group": "F", "length_ang": 1.759, "bond_order": 0.43, "charge": -0.6, "hydrogen_bonds_accepted": 2, "angle_from_the_leaving_atom": 87}, {"atoms": "Si2–O11", "group": "O(P)", "length_ang": 1.876, "bond_order": 0.42, "charge": -0.96, "hydrogen_bonds_accepted": 0, "angle_from_the_leaving_atom": 89}], "other_changing_bonds": [{"atoms": "O5–H23", "length_ang": 2.093, "bond_order": 0}]}, {"from": "the reactants' complex", "to": "intermediate 6", "point": "saddle 7", "what": "Between the two ends of its descents, Si2–O12 forms.", "unstable_mode_per_cm": "145i", "that_mode_mostly_changes": ["Si2–O12"], "free_energy_at_25_C_kJ_per_mol": {"ωB97M-V": 36.8, "PBE0-D3(BJ)": 39.2, "r²SCAN-D4": 33.6, "LC-ωPBE-D3(BJ)": 37.8, "ωB97M-V in C-PCM": 51.5}, "energy_without_thermal_terms_by_ωB97M-V_kJ_per_mol": -25.1, "centre": "Si2", "centre's_charge": 2.07, "centre's_neighbours": [{"atoms": "Si2–O5", "group": "O(Si), which leaves", "length_ang": 1.601, "bond_order": 0.77, "charge": -1.02, "hydrogen_bonds_accepted": 0}, {"atoms": "Si2–F1", "group": "F", "length_ang": 1.597, "bond_order": 0.64, "charge": -0.57, "hydrogen_bonds_accepted": 0, "angle_from_the_leaving_atom": 119}, {"atoms": "Si2–F3", "group": "F", "length_ang": 1.602, "bond_order": 0.63, "charge": -0.57, "hydrogen_bonds_accepted": 0, "angle_from_the_leaving_atom": 120}, {"atoms": "Si2–F4", "group": "F", "length_ang": 1.622, "bond_order": 0.6, "charge": -0.6, "hydrogen_bonds_accepted": 0, "angle_from_the_leaving_atom": 101}, {"atoms": "Si2–O12", "group": "O(P)", "length_ang": 2.279, "bond_order": 0.21, "charge": -0.97, "hydrogen_bonds_accepted": 1, "angle_from_the_leaving_atom": 82}]}], "net_reaction": {"about": "That bond's reaction with the neutral reagent, between separate molecules in the continuum with no explicit water, each at 1 mol/L but for water, which is pure. Against eight measured equilibria, ωB97M-V's net reactions are 28 kJ/mol (109%) too favourable for the four in which HF replaces a borate's OH, and 6 (47%) off on average for the rest. Against the NBS tables (Wagman et al., J. Phys. Chem. Ref. Data 11, Suppl. 2, 1982), ωB97M-V in SMD hydrates a lone HF 14 kJ/mol (43%) too weakly, and a water 4 kJ/mol (16%) too strongly, which by itself makes the side with HF too high.", "smiles": "F + F[Si](F)(F)O[SiH3] >> F[Si](F)(F)F + O[SiH3]", "free_energy_at_25_C_kJ_per_mol": {"ωB97M-V": -10.3, "PBE0-D3(BJ)": -9.0, "r²SCAN-D4": -14.7, "LC-ωPBE-D3(BJ)": -5.9, "CCSD(T)": -10.4, "ωB97M-V in C-PCM": -7.1}, "energy_without_thermal_terms_by_ωB97M-V_kJ_per_mol": -5.2}, "other_saddles_or_held_points": {"about": "These are the structures' own B3LYP-D4 energies, with no thermal terms, above the reactants' complex. None is on the paths above.", "list": [{"between": ["intermediate 3", "an adduct"], "is_a_saddle": true, "energy_kJ_per_mol": 0.1, "changing_bonds_ang": ["O–H 1.22", "O–H 1.09", "O–H 1.38", "O–H 1.20"]}, {"between": ["intermediate 6", "intermediate 5"], "is_a_saddle": true, "energy_kJ_per_mol": 7.5, "changing_bonds_ang": ["Si–F 2.57", "F–H 1.07", "O–H 1.30"]}, {"between": ["the products' complex", "an adduct"], "is_a_saddle": true, "energy_kJ_per_mol": 10.1, "changing_bonds_ang": ["Si–O 2.81"]}]}, "starts_in_the_search": 8485, "series": ["Si–OSiH₃, with OH or F on the centre, in which what changes is the number of F groups on the centre", "Si–OSiH₃, with F or OSiH₃ on the centre, in which what changes is the number of OSiH₃ groups on the centre", "SiF₃ bound to another Si through O, in which what changes is the group that leaves", "Si–OSiH₃, with F or CH₃ on the centre, in which what changes is the number of CH₃ groups on the centre", "SiF₃ bound to SiH₃ through a bridge, in which what changes is the bridge", "SiF₃–OSiH₃ with each etchant"], "structures_ang": {"the separate cluster": ["F -0.840 -1.371 2.127", "Si -1.008 -0.107 1.184", "F -0.867 1.173 2.108", "F -2.503 -0.129 0.655", "O 0.038 -0.112 0.014", "Si 1.081 0.096 -1.262", "H 1.416 1.532 -1.351", "H 0.395 -0.367 -2.486", "H 2.287 -0.714 -0.989"], "the reactants' complex": ["F -0.900 1.531 1.899", "Si 0.638 1.670 2.266", "F 1.422 2.450 1.127", "F 0.615 2.747 3.452", "O 1.336 0.382 2.872", "Si 1.721 -1.228 2.676", "F -1.007 2.690 -1.397", "O 1.310 -1.259 -1.858", "P 1.306 0.116 -1.065", "O 0.785 1.220 -1.959", "O 2.850 0.333 -0.750", "O 0.609 -0.037 0.263", "O -1.756 -0.935 0.078", "O -1.192 -2.265 -2.142", "O -3.053 1.175 -0.496", "H 2.231 -1.653 4.000", "H 0.515 -2.010 2.341", "H 2.785 -1.391 1.668", "H -0.798 -0.573 0.229", "H -2.361 1.778 -0.853", "H -0.220 2.048 -1.618", "H 3.388 0.620 -1.508", "H -1.674 -1.498 -0.750", "H -2.334 -0.110 -0.168", "H -1.675 -1.991 -2.940", "H 0.406 -1.638 -2.034", "H -3.700 1.065 -1.211", "H -1.249 -3.235 -2.123"], "saddle 1": ["F 0.849 0.346 1.400", "Si -0.560 0.544 2.095", "F -1.553 1.292 1.107", "F -0.270 1.618 3.236", "O -1.166 -0.746 2.778", "Si -2.069 -2.143 2.660", "F -0.965 -1.197 0.005", "O -0.038 1.541 -3.728", "P 0.453 0.871 -2.368", "O 0.900 2.025 -1.398", "O -0.823 0.198 -1.872", "O 1.645 -0.012 -2.601", "O -0.967 3.658 -0.591", "O 2.935 -1.174 -0.822", "O 1.237 -2.582 0.347", "H -3.251 -1.898 1.807", "H -2.493 -2.459 4.041", "H -1.228 -3.231 2.125", "H 3.288 -0.526 -0.186", "H 0.651 2.029 -4.211", "H 0.177 2.664 -1.089", "H -0.868 -0.505 -0.928", "H -0.618 4.481 -0.213", "H -1.418 3.213 0.146", "H 2.238 -1.787 -0.312", "H 2.398 -0.645 -1.563", "H 1.148 -3.455 -0.067", "H 0.369 -2.121 0.205"], "intermediate 1": ["F 2.179 -2.184 -0.023", "Si 1.250 -2.032 1.324", "F 1.800 -2.595 2.747", "F 2.016 -0.551 1.639", "O -0.221 -1.257 1.200", "Si -1.735 -1.857 0.789", "F 0.550 -3.528 0.996", "O -1.325 2.952 -0.564", "P -0.237 1.880 -0.397", "O -0.285 1.347 1.067", "O 1.099 2.594 -0.670", "O -0.494 0.712 -1.372", "O 1.409 -0.653 -2.274", "O 3.137 1.267 -0.061", "O -3.677 2.257 0.053", "H -1.705 -2.446 -0.566", "H -2.633 -0.681 0.813", "H -2.180 -2.850 1.789", "H 0.306 0.135 -1.729", "H -0.190 0.348 1.184", "H 3.481 0.801 -0.840", "H 1.973 2.051 -0.436", "H 1.108 -1.227 -2.996", "H 1.762 -1.255 -1.591", "H -4.252 2.177 -0.727", "H 2.803 0.562 0.537", "H -3.640 1.362 0.431", "H -2.299 2.670 -0.327"], "saddle 2": ["F -0.987 -3.151 -0.354", "Si 0.181 -2.256 0.457", "F 1.273 -2.712 -0.688", "F 0.374 -3.315 1.678", "O -1.015 -1.149 0.934", "Si -2.678 -1.298 0.851", "F 1.333 -1.159 1.028", "O 0.941 2.678 -0.084", "P -0.355 2.352 0.561", "O -0.352 1.234 1.635", "O -0.869 3.653 1.287", "O -1.464 1.857 -0.463", "O 1.998 0.965 -1.698", "O 3.598 -0.442 -0.290", "O -0.114 -0.504 -1.744", "H -3.153 -1.239 -0.549", "H -3.210 -0.139 1.601", "H -3.122 -2.553 1.496", "H -1.592 2.428 -1.242", "H 1.642 1.690 -1.077", "H -0.538 0.270 1.349", "H -1.691 3.558 1.802", "H 1.200 0.337 -1.816", "H 2.705 0.439 -1.162", "H 4.191 0.081 0.273", "H 2.913 -0.805 0.312", "H -0.823 0.131 -1.537", "H -0.386 -0.950 -2.562"], "intermediate 2": ["F -1.861 1.577 -0.994", "Si -1.666 -0.129 -1.023", "F -3.192 -0.361 -0.350", "F -2.313 -0.242 -2.565", "O -0.948 -0.152 0.576", "Si -1.740 -0.206 2.037", "F -0.110 0.062 -1.701", "O 2.006 2.197 0.332", "P 2.419 0.784 0.094", "O 1.538 -0.268 0.829", "O 3.890 0.601 0.605", "O 2.478 0.383 -1.430", "O -0.293 3.131 0.292", "O 0.872 -2.869 -0.240", "O -1.417 -1.992 -1.073", "H -2.476 -1.478 2.216", "H -0.676 -0.117 3.065", "H -2.663 0.941 2.195", "H 1.573 0.204 -1.786", "H 0.679 2.707 0.318", "H 0.497 -0.182 0.708", "H 4.297 -0.270 0.445", "H -0.914 2.510 -0.203", "H -0.621 3.208 1.207", "H 1.348 -2.090 0.111", "H -0.511 -2.349 -0.764", "H 1.422 -3.196 -0.970", "H -1.618 -2.401 -1.931"], "saddle 3": ["F -1.872 1.560 -0.978", "Si -1.673 -0.135 -1.049", "F -3.159 -0.385 -0.310", "F -2.356 -0.244 -2.566", "O -0.916 -0.164 0.574", "Si -1.721 -0.220 2.051", "F -0.129 0.072 -1.725", "O 2.007 2.201 0.277", "P 2.391 0.764 0.083", "O 1.479 -0.247 0.787", "O 3.866 0.609 0.614", "O 2.500 0.364 -1.446", "O -0.259 3.117 0.315", "O 0.868 -2.819 -0.210", "O -1.402 -1.986 -1.092", "H -2.442 -1.500 2.210", "H -0.644 -0.122 3.061", "H -2.640 0.929 2.181", "H 1.610 0.181 -1.825", "H 0.742 2.679 0.308", "H 0.296 -0.169 0.658", "H 4.258 -0.278 0.523", "H -0.889 2.512 -0.176", "H -0.570 3.174 1.237", "H 1.303 -2.012 0.138", "H -0.496 -2.342 -0.767", "H 1.444 -3.136 -0.924", "H -1.595 -2.403 -1.949"], "intermediate 3": ["F -1.336 1.627 -1.524", "Si -1.514 -0.042 -1.423", "F -3.096 0.063 -0.896", "F -1.952 -0.197 -3.012", "O -1.057 0.068 0.396", "Si -2.102 0.465 1.683", "F 0.118 -0.292 -1.750", "O 2.409 1.750 0.886", "P 2.470 0.234 0.579", "O 1.310 -0.554 1.106", "O 3.859 -0.146 1.205", "O 2.642 0.011 -0.974", "O 0.340 3.025 0.158", "O 0.337 -2.949 0.073", "O -1.605 -1.884 -1.201", "H -3.075 -0.625 1.882", "H -1.199 0.585 2.847", "H -2.761 1.749 1.384", "H 1.777 -0.128 -1.428", "H 1.560 2.261 0.572", "H -0.097 -0.169 0.664", "H 4.105 -1.087 1.147", "H 0.575 3.853 -0.289", "H -0.230 2.537 -0.474", "H 0.960 -3.392 -0.523", "H 0.833 -2.190 0.457", "H -0.829 -2.346 -0.698", "H -2.443 -2.229 -0.849"], "saddle 4": ["F -1.215 1.498 -1.938", "Si -1.500 -0.123 -1.913", "F -3.047 0.170 -1.361", "F -1.877 -0.441 -3.462", "O -0.957 0.569 0.687", "Si -2.234 0.421 1.747", "F 0.172 -0.359 -2.086", "O 2.571 1.721 0.861", "P 2.580 0.219 0.489", "O 1.481 -0.578 1.130", "O 4.031 -0.191 0.930", "O 2.559 0.054 -1.076", "O 0.417 2.906 0.267", "O 0.426 -2.639 0.057", "O -1.513 -1.643 -1.132", "H -2.920 -0.882 1.575", "H -1.736 0.524 3.141", "H -3.163 1.532 1.451", "H 1.658 -0.083 -1.468", "H 1.706 2.246 0.606", "H -0.114 0.105 0.912", "H 4.253 -1.134 0.833", "H 0.409 3.182 -0.664", "H -0.219 2.152 0.321", "H 0.903 -1.857 0.521", "H 0.105 -3.247 0.747", "H -0.417 -2.233 -0.453", "H -2.358 -1.887 -0.723"], "the products' complex": ["F -0.548 1.345 -2.361", "Si -1.224 -0.141 -2.500", "F -2.753 0.542 -2.512", "F -1.419 -0.707 -4.009", "O -0.732 0.934 1.923", "Si -2.128 0.259 2.509", "F 0.344 -0.820 -2.468", "O 2.398 1.725 0.270", "P 2.512 0.187 0.316", "O 1.456 -0.480 1.152", "O 3.977 -0.004 0.859", "O 2.564 -0.415 -1.135", "O 0.102 2.684 0.040", "O -0.046 -2.337 0.378", "O -1.592 -1.074 -1.163", "H -2.830 -0.533 1.467", "H -1.836 -0.625 3.665", "H -2.984 1.390 2.930", "H 1.694 -0.550 -1.596", "H 1.430 2.144 0.157", "H 0.049 0.366 1.712", "H 4.271 -0.927 0.958", "H -0.230 2.367 -0.820", "H -0.382 2.148 0.717", "H 0.439 -3.029 -0.107", "H 0.635 -1.621 0.699", "H -0.685 -1.860 -0.287", "H -2.483 -0.967 -0.793"], "intermediate 4": ["F -1.106 -2.905 -1.277", "Si -0.164 -1.555 -1.003", "F 1.070 -2.475 -0.346", "F 0.499 -1.608 -2.554", "O -0.849 -1.414 0.716", "Si -0.224 -2.179 2.098", "F -1.428 -0.541 -1.515", "O 1.246 2.188 0.488", "P 0.843 1.426 -0.795", "O 1.892 1.877 -1.832", "O 0.834 -0.078 -0.625", "O -0.590 1.920 -1.209", "O -2.359 0.518 1.244", "O 2.174 0.210 -3.710", "O -0.478 2.168 2.409", "H 1.139 -1.691 2.383", "H -1.149 -1.776 3.178", "H -0.256 -3.639 1.895", "H -1.190 1.163 -1.418", "H 0.575 2.192 1.256", "H 2.046 1.220 -2.630", "H -0.123 1.769 3.222", "H -1.516 -0.622 0.903", "H -3.048 0.277 1.883", "H 1.625 -0.534 -3.376", "H 3.079 -0.137 -3.758", "H -1.774 1.163 1.710", "H -0.767 3.061 2.664"], "intermediate 5": ["F 1.885 0.790 0.782", "Si 1.345 -0.498 -0.190", "F 2.753 -1.364 0.075", "F 2.042 0.245 -1.572", "O 0.533 -1.245 1.196", "Si 0.163 -2.851 1.410", "F 0.750 -1.772 -1.218", "O -1.498 2.552 -0.493", "P -0.747 1.503 -1.386", "O 0.465 2.298 -2.026", "O -1.698 0.979 -2.428", "O -0.186 0.397 -0.499", "O -0.735 0.319 2.655", "O -1.298 -1.435 -2.776", "O 0.060 2.579 1.707", "H -1.008 -3.249 0.592", "H -0.185 -3.003 2.843", "H 1.316 -3.718 1.082", "H 0.299 3.327 2.278", "H -0.996 2.750 0.348", "H 1.268 1.723 -2.072", "H -0.505 1.272 2.372", "H -0.506 -1.631 -2.190", "H -1.687 0.187 2.492", "H -1.510 -0.374 -2.676", "H -1.033 -1.618 -3.697", "H -0.187 -0.353 2.014", "H 0.899 2.190 1.374"], "intermediate 6": ["F 3.499 -0.338 1.217", "Si 1.995 -0.175 0.513", "F 2.665 0.547 -0.785", "F 1.501 0.766 1.766", "O 1.685 -1.780 0.561", "Si 0.403 -2.782 0.264", "F -1.345 3.448 1.171", "O -0.162 2.506 -0.990", "P -0.360 0.978 -1.255", "O 0.171 0.806 -2.690", "O -1.863 0.620 -1.223", "O 0.360 0.115 -0.232", "O -2.806 -0.093 0.995", "O -1.064 1.451 2.517", "O 1.466 -1.253 -3.362", "H -0.766 -2.401 1.091", "H 0.847 -4.146 0.634", "H 0.029 -2.760 -1.169", "H -1.245 2.645 1.784", "H -0.622 2.886 -0.193", "H 0.687 -0.063 -2.936", "H -2.264 0.306 -0.306", "H -2.640 -1.040 1.135", "H -2.236 0.370 1.652", "H -1.149 1.570 3.478", "H -0.149 1.141 2.352", "H 2.335 -1.256 -2.927", "H 1.032 -2.069 -3.063"], "saddle 5": ["F 1.754 -2.459 -0.153", "Si 0.941 -1.826 1.144", "F 0.796 -3.170 2.065", "F 2.381 -1.271 1.762", "O 0.111 -0.668 2.103", "Si -1.524 -0.449 2.306", "F -0.495 -2.052 0.263", "O 0.834 2.724 -0.419", "P 1.595 1.544 0.266", "O 1.355 1.578 1.808", "O 3.112 1.950 0.162", "O 1.243 0.209 -0.315", "O -0.216 0.134 -2.419", "O -1.287 -2.156 -2.309", "O -1.587 2.092 -1.287", "H -2.132 0.195 1.117", "H -1.671 0.461 3.466", "H -2.204 -1.732 2.593", "H 0.430 0.110 -1.626", "H 0.911 0.722 2.118", "H -1.009 -2.355 -1.390", "H 3.444 2.124 -0.738", "H -0.882 0.831 -2.149", "H -0.685 -0.793 -2.449", "H -0.110 2.532 -0.715", "H -0.840 -2.811 -2.868", "H -2.095 2.774 -1.757", "H -2.169 1.764 -0.579"], "saddle 6": ["F -1.298 -2.775 -1.433", "Si -0.302 -1.518 -0.940", "F 1.037 -2.513 -0.735", "F 0.141 -1.225 -2.573", "O -0.786 -1.619 0.703", "Si -0.048 -2.067 2.086", "F -1.606 -0.360 -1.170", "O 1.241 2.247 0.484", "P 0.930 1.404 -0.785", "O 2.110 1.746 -1.721", "O 0.800 -0.067 -0.492", "O -0.407 1.942 -1.419", "O -2.495 0.657 1.172", "O 2.352 -0.004 -3.540", "O -0.629 1.925 2.343", "H 1.258 -1.384 2.280", "H -0.938 -1.694 3.216", "H 0.185 -3.535 2.146", "H -1.090 1.228 -1.476", "H 0.560 2.170 1.218", "H 2.267 1.061 -2.491", "H -0.280 1.422 3.100", "H -2.077 0.019 0.531", "H -2.993 0.134 1.829", "H 1.603 -0.589 -3.282", "H 3.152 -0.543 -3.432", "H -1.738 1.170 1.670", "H -0.951 2.767 2.712"], "saddle 7": ["F -0.848 1.634 1.740", "Si 0.715 1.536 2.052", "F 1.647 2.356 1.039", "F 0.767 2.591 3.284", "O 1.283 0.217 2.759", "Si 1.575 -1.407 2.527", "F -1.050 2.677 -1.639", "O 1.363 -1.239 -1.723", "P 1.334 0.193 -1.071", "O 0.826 1.246 -2.024", "O 2.894 0.369 -0.820", "O 0.578 0.145 0.252", "O -1.793 -0.838 0.028", "O -1.049 -2.383 -1.979", "O -3.119 1.115 -0.879", "H 2.636 -1.607 1.521", "H 2.036 -1.908 3.842", "H 0.332 -2.105 2.138", "H -0.868 -0.442 0.197", "H -2.425 1.761 -1.149", "H -0.237 2.055 -1.781", "H 3.152 1.260 -0.530", "H -1.649 -1.482 -0.730", "H -2.380 -0.053 -0.330", "H -1.483 -2.227 -2.834", "H 0.474 -1.678 -1.850", "H -3.641 1.561 -0.193", "H -1.066 -3.346 -1.847"]}, "run_times": ["search by a learned potential (OrbMol-v2) plus a model of solvation (28 atoms): 769 s on 32 vCPUs (AMD EPYC).", "convergence of saddles, with the descents to their ends, by B3LYP-D4 in C-PCM water, in PySCF, 11 runs (28 atoms): 438 to 1,298 s each on 16 vCPUs (AMD EPYC, Intel Xeon).", "relaxation of the lowest candidates by B3LYP-D4 in C-PCM water, in PySCF, 13 runs (28 atoms): 41 to 774 s each on 16 vCPUs (AMD EPYC, Intel Xeon).", "vibrations by B3LYP-D4 in C-PCM water, in PySCF, 17 runs (28 atoms): 581 to 1,251 s each on 32 vCPUs (AMD EPYC, Intel Xeon).", "def2-TZVPD single points in PySCF, in four functionals in SMD water, and in ωB97M-V also in C-PCM and a vacuum, 20 runs (28 atoms): 626 to 1,549 s each on 8 vCPUs (AMD EPYC, Intel Xeon).", "search by a learned potential (OrbMol-v2) plus a model of solvation, 4 runs (2 to 9 atoms): 11 to 175 s each on 4 vCPUs (AMD EPYC, Intel Xeon).", "relaxation of the lowest candidates by B3LYP-D4 in C-PCM water, in PySCF, 4 runs (2 to 9 atoms): 12 to 142 s each on 4 vCPUs (AMD EPYC, Intel Xeon).", "vibrations by B3LYP-D4 in C-PCM water, in PySCF, 4 runs (2 to 9 atoms): 7 to 130 s each on 4 vCPUs (AMD EPYC).", "search by a learned potential (OrbMol-v2) plus a model of solvation, 2 runs (19 atoms): 234 to 689 s each on 16 vCPUs (AMD EPYC, Intel Xeon).", "relaxation of the lowest candidates by B3LYP-D4 in C-PCM water, in PySCF, 2 runs (19 atoms): 194 to 320 s each on 8 vCPUs (AMD EPYC, Intel Xeon).", "vibrations by B3LYP-D4 in C-PCM water, in PySCF, 2 runs (19 atoms): 299 to 307 s each on 16 vCPUs (AMD EPYC, Intel Xeon).", "def2-TZVPD single points in PySCF, in four functionals in SMD water, and in ωB97M-V also in C-PCM and a vacuum, 6 runs (2 to 19 atoms): 11 to 429 s each on 4 vCPUs (AMD EPYC, Intel Xeon)."]}